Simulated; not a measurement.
{"formula": "Mn2Rh9Cu", "space_group": "P4/mmm", "property": "relaxed structure and formation energy", "method": {"name": "r²SCAN", "program": "dft", "known_error": "On magnetic metals in our tests, it missed measured formation enthalpies by 0.08 eV per atom and volumes by 2% on average. Its competing phases and elements may have used any of our builds. Put on one zero, their energies agreed within 0.13 meV per atom in nine of ten, but about one magnetic run in fifty ended in another state."}, "notes": ["A learned potential took the relaxation's first steps, and DFT finished it. No distortion of lower symmetry was looked for, except any that an order of spins or orbitals brings, so the crystal may be unstable against one.", "The hull is built from a list of measured and predicted phases of these elements, in the same method. Most of those were relaxed by a learned potential and then loosely by DFT, which in a few left the potential's cell as it was.", "In our tests the cohesive energies of 22 transition metals missed by 0.4 eV per atom on average, and a compound carries its elements' errors in proportion.", "The states at the Fermi level are averaged over about 0.1 eV.", "A label such as Rh1 counts that element's sites, in the structure's order.", "The formation energy is relative to antiferromagnetic δ-Mn (lower in r²SCAN than its usual form), fcc Rh and fcc Cu.", "Our list of phases has no other structure of this formula, so none was compared.", "r²SCAN can give a metal moments that are too large, or that the real one lacks, and can choose the wrong order."], "caution": "Some of these results are doubtful; see the notes after them.", "structure": {"cell": {"a": 3.791, "c": 11.326}, "sites": [["Mn", "2g", 0, 0, 0.3318], ["Rh", "1c", 0.5, 0.5, 0], ["Rh", "2e", 0, 0.5, 0.5], ["Rh", "2h", 0.5, 0.5, 0.3328], ["Rh", "4i", 0, 0.5, 0.1656], ["Cu", "1a", 0, 0, 0]], "relaxed_in": "r²SCAN", "before_relaxation": {"source": "a calculated one from the Alexandria database", "space_group": "P4/mmm", "cell": {"a": 3.815, "c": 11.428}, "sites": [["Mn", "2g", 0, 0, 0.3323], ["Rh", "1c", 0.5, 0.5, 0], ["Rh", "2e", 0, 0.5, 0.5], ["Rh", "2h", 0.5, 0.5, 0.3339], ["Rh", "4i", 0, 0.5, 0.1682], ["Cu", "1a", 0, 0, 0]]}}, "values": {"formation_energy_eV_per_atom": -0.116, "energy_above_hull_meV_per_atom": 43, "cohesive_energy_eV_per_atom": 5.06, "band_gap_eV": 0.0, "states_at_fermi_level_per_eV_per_atom": 1.2, "unenhanced_sommerfeld_coefficient_mJ_per_K2_per_mol_of_atoms": 2.82, "density_g_per_cm3": 11.22, "volume_Å3_per_atom": 13.56, "magnetic_order": "antiferromagnetic", "kind_of_order_is_decided_in_this_method": true, "net_moment_μB_per_formula_unit": 0.0, "dimensions_of_bonding": 3, "is_polar": false, "nearest_neighbours_Å": {"Mn–Rh": 2.67, "Rh–Cu": 2.67, "Rh–Rh": 2.67}, "neighbours": {"Mn": "12 Rh (4 at 2.67, 4 at 2.68 and 4 at 2.69 Å) [cuboctahedron]", "Rh1": "8 Rh at 2.67 Å and 4 Cu at 2.68 Å [cuboctahedron]", "Rh2": "8 Rh at 2.68 Å and 4 Mn at 2.69 Å [cuboctahedron]", "Rh3": "8 Rh at 2.68 Å and 4 Mn at 2.68 Å [cuboctahedron]", "Rh4": "8 Rh (2 at 2.67 and 6 at 2.68 Å), 2 Cu at 2.67 Å and 2 Mn at 2.67 Å [cuboctahedron]", "Cu": "12 Rh (8 at 2.67 and 4 at 2.68 Å) [cuboctahedron]"}, "shortest_distances_of_other_pairs_Å": {"Mn–Cu": 3.76, "Mn–Mn": 3.79, "Cu–Cu": 3.79}, "lowest_mixture_of_other_formulas": [{"formula": "MnRh7", "space_group": "Fm-3m", "share_of_atoms": 0.778, "formation_energy_eV_per_atom": -0.129, "structure_is_by_analogy": true}, {"formula": "MnRh", "space_group": "Pm-3m", "share_of_atoms": 0.139, "formation_energy_eV_per_atom": -0.42, "structure_is_from": "the Materials Project"}, {"formula": "Cu", "share_of_atoms": 0.083}], "energy_above_that_mixture_meV_per_atom": 43}, "notes_on_the_results": {"notes": ["In its magnetic order, a distortion strains the crystal by up to 0.3%, which is averaged out in the structure that is given."]}, "run_times": {"relaxation_and_ground_state": ["The learned potential PET-OMat, first guess at the structure, which DFT may not use (12 atoms): 13 s on 4 vCPUs (AMD EPYC).", "r²SCAN single point, 6 runs (12 atoms, spin-polarised): from 24 s (50 k-points) to 50 s (243 k-points, light settings) on 4 vCPUs (Intel Xeon), summing to 3.8 min.", "r²SCAN single point, 15 runs (spin-polarised): from 12 s (24 atoms, 128 k-points, light settings) to 2.2 min (24 atoms, 320 k-points) on 16 vCPUs, summing to 7.4 min.", "r²SCAN relaxation, 3 runs (spin-polarised): from 26 s (24 atoms, 120 k-points, 5 steps) to 40 s (12 atoms, 486 k-points, 4 steps) on 16 vCPUs, summing to 93 s.", "r²SCAN single point with band energies (24 atoms, 320 k-points, bands at 113 k-points, spin-polarised): 50 s on 16 vCPUs (AMD EPYC).", "Together these used 2.9 vCPU-hours."]}}